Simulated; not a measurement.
{"subject": "A step of wet etching: the Sn–O bond of Sn(OH)₃–OSn(OH)₃, attacked in water by OH⁻, with 3 further water molecules", "context": "The cluster is a free molecule that stands for one site of SnO₂, with no lattice to hold it. A metal starts with at most four neighbours here, fewer than it has in many solids, and so may react far more easily than its film. Its levels include its uptake of water, which is taken to be fast, so they aren't like for like with a nonmetal's. It can take up only the case's own few waters, which it shares with any second metal, so it may still have too few. The etchant is met in TMAH, KOH and ammonia baths. Clusters and etchants are crossed systematically, so this needn't be a workable etch, and one step's rate isn't a film's etch rate.", "cluster_smiles": "[OH][Sn]([OH])([OH])[O:2][Sn:1]([OH])([OH])[OH]", "etchant_smiles": "[OH-:3]", "numbered_atoms": "1 is the centre, 2 leaves it, and 3 or an atom like it attacks. Protons on N, O, S and halogens are free to move, so the names are of the starting forms.", "total_charge": -1, "method": {"search": "A learned potential (OrbMol-v2), with a correction for the solvent that we fitted to DFT, searched at random for the complexes, intermediates and saddles, with protons passing directly or by way of the other molecules. It kept only paths on which the named etchant breaks the named bond, though a water may bind the centre too, and which leave the cluster's other bonds whole. So an attack by another of the molecules, on another bond or on a capping group may be faster. It also left out structures with a further bridge to a metal, which can be much lower. Most of that search ran on a quicker network that we taught to copy the potential, which then refined the lowest. A second search tried more of the waters on each metal, and other ways of sharing them and their protons, at the minima and saddles of the likelier paths, and a third did so again at those that then seemed to decide the barrier. DFT converged those that seemed clearly lower, and ωB97M-V chose among them. B3LYP-D4 binds each of a metal's ligands about 10 kJ/mol more weakly than ωB97M-V. That, and its liking for H₃O⁺, were then allowed for in choosing those forms, the paths and the side wells. All structures are closed shells, so no path by way of radicals, or of the solid's own electrons and holes, was searched.", "structures_and_vibrations": "B3LYP-D4 in PySCF, in a C-PCM continuum of water with SMD's radii (but at least 2 Å for metals), then converged the lowest candidates, followed each saddle downhill to both its ends by relaxations in short steps, and gave the vibrations, by differences of its forces. Its basis is def2-SVP on H to F, and def2-TZVP on heavier atoms without the main groups' f functions, with diffuse functions on N, chalcogens and halogens. Every structure, vibration and energy here is from DFT or beyond. ", "energies": "Final energies are single points by PySCF, in the def2-TZVPD basis with density fitting, in SMD's continuum of water at 25 °C, with SMD18's radii for Br and I and at least 2 Å for each metal. Elements past Kr have def2's scalar-relativistic core potentials, and there is no other relativity, no spin–orbit coupling and no counterpoise correction. The second continuum is C-PCM, with 1.2 times the van der Waals radii (1.32 Å for H, and at least 2.4 Å for metals) and no surface tensions. The values in a vacuum are on the same structures. There most ions with two or more negative charges don't bind their last electrons, which only the basis holds in. CCSD(T) is a composite estimate of its basis limit in a vacuum, with ωB97M-V's solvation energy added: Hartree–Fock in quadruple zeta, MP2's correlation extrapolated from triple and quadruple zeta (both by PySCF), and Psi4's DLPNO-CCSD(T) less its local MP2 in triple zeta, with its normal cut-offs, but for a tight one on pairs and looser ones on triples. The bases are jun-cc-pV(n+d)Z for H, B to F and Al to Cl, cc-pwCVnZ for the d block, and aug-cc-pwCVnZ less its highest diffuse shell for the heavier p block, with core potentials from Cu on. The d block's outer cores and the heavier p block's d shells are correlated, and other cores are frozen. On 14 small reactions of ours, the local approximation was 0.014 eV (0.6% of their mean size) from canonical CCSD(T) on average, and at most 0.04 eV (3%), and bound every complex a little too weakly.", "charges_and_bond_orders": "Charges, Wiberg's bond orders (both in intrinsic atomic orbitals) and frontier levels are ωB97M-V's in SMD. Atoms are numbered by their lines in that point's own structure, and angles are in degrees.", "free_energies": "A free energy adds to each method's energy the zero-point and thermal terms of a rigid rotor and harmonic oscillator, with Grimme's free-rotor entropy for soft modes, at 1 mol/L. Each state is the lowest arrangement that was found for it, with no symmetry number or entropy of conformers, so values are for one bond. Changes of conformer and of hydrogen bonds, the moves of protons away from an intermediate's centre or within the reactants' and products' complexes, and a metal's uptake of water are all taken to be fast.", "barriers_and_rates": "The barrier is the largest rise in free energy along the path, from the separate reactants, their complex, or any intermediate that is reached before that rise's top. B3LYP-D4, with estimated thermal terms, judges which minima off the path are so reached. But where such a minimum seemed deep enough to raise the barrier, and its way in lay within about 30 kJ/mol of that top, ωB97M-V at 25 °C settles it for all methods. Every method's barrier is along the path that is lowest by ωB97M-V, which needn't be its own lowest. Rates are Eyring's, with no tunnelling or recrossing. The continuum is that of pure water at 25 °C at every temperature, which is a rough stand-in for a hot or concentrated bath, and its own entropy is counted in the energy. Bringing molecules together costs a gas's entropy here, so a barrier from the separate reactants probably grows too fast with temperature, by roughly 15 kJ/mol in 100 K, and these rates give no reliable activation energy."}, "known_errors": "These calculations missed their check against measurements, in every method. On 31 measured rates of molecules in water, ωB97M-V's barriers are 13 kJ/mol (17%) off on average, which is over a hundredfold in rate. It orders 49 of 53 clearly different pairs of molecules' rates rightly, but its differences are about as far off as the measured ones are large. Against 19 etch rates of Si, Ge and their compounds, each taken as one site's barrier, it's 27 kJ/mol (30%) off, and orders only 16 of 21 clear pairs rightly, so it doesn't predict selectivities. Its 22 activation energies are 30 kJ/mol (51%) too low on average. No molecule tested an oxidation, fluoride's attack on Si, or any bond of Si or Ge but Si–O, and nothing tested HfO₂, ZrO₂, a low-k film or any III–V compound but AlN. For metals, ωB97M-V's barriers are 15 kJ/mol (29%) too low on average for eight exchanges on dissolved Al and Ga. Against nine etch rates of metals' oxides they are 44 (54%) too low, and order only 8 of 14 clear pairs rightly. Water's own path also runs in such a bath, so a barrier above water's doesn't mean that this etchant slows the step. In our own tests, three new searches in place of the one, with an earlier and less thorough way of following them up, moved 102 barriers by 4 kJ/mol (6%) on average, 13 of them by over 10, and by at most 26. Converging and vibrating the structures again in a triple-zeta basis on every atom moved 21 smaller cases' barriers by 1.2 kJ/mol (1.4%) on average, and by at most 4. The forces leave out the grid's response. Adding it, on a finer grid, moved 34 structures' free energies by 0.3 kJ/mol on average (0.4% of a typical barrier), and by at most 3.", "separate_reactants": {"about": "The zero of every level is the cluster alone at 1 mol/L, and the etchant together with its waters at 1 mol/L, each in the continuum. Its metal has taken up no more water there, so the other levels include any that it then binds.", "cluster": {"centre": "Sn6", "centre's_charge": 2.04, "centre's_neighbours": [{"atoms": "Sn6–O5", "group": "O(Sn), which leaves", "length_ang": 1.967, "bond_order": 0.71, "charge": -1.03, "hydrogen_bonds_accepted": 0}, {"atoms": "Sn6–O7", "group": "OH", "length_ang": 1.975, "bond_order": 0.72, "charge": -0.91, "hydrogen_bonds_accepted": 0, "angle_from_the_leaving_atom": 105}, {"atoms": "Sn6–O8", "group": "OH", "length_ang": 1.995, "bond_order": 0.66, "charge": -0.9, "hydrogen_bonds_accepted": 1, "angle_from_the_leaving_atom": 103}, {"atoms": "Sn6–O9", "group": "OH", "length_ang": 1.979, "bond_order": 0.71, "charge": -0.91, "hydrogen_bonds_accepted": 0, "angle_from_the_leaving_atom": 114}], "highest_filled_eV": -11.376, "lowest_empty_eV": -0.592}, "etchant_with_its_waters": {"molecules": "OH⁻ + 3 H₂O", "highest_filled_eV": -9.85}}, "mechanism": "hydrolysis, in which the metal's uptake of water isn't counted as a step of its own", "lowest_path_found": [{"point": "the reactants' complex", "molecules": "Sn₂H₁₃O₁₁⁻", "free_energy_at_25_C_kJ_per_mol": {"ωB97M-V": -154.2, "PBE0-D3(BJ)": -128.5, "r²SCAN-D4": -160.9, "LC-ωPBE-D3(BJ)": -144.2, "ωB97M-V in C-PCM": -170.2}, "energy_without_thermal_terms_by_ωB97M-V_kJ_per_mol": -238.7, "centre": "Sn6", "centre's_charge": 1.95, "centre's_neighbours": [{"atoms": "Sn6–O5", "group": "OH(Sn), which leaves", "length_ang": 2.144, "bond_order": 0.39, "charge": -0.86, "hydrogen_bonds_accepted": 0}, {"atoms": "Sn6–O7", "group": "OH", "length_ang": 2.041, "bond_order": 0.58, "charge": -0.98, "hydrogen_bonds_accepted": 0, "angle_from_the_leaving_atom": 170}, {"atoms": "Sn6–O8", "group": "OH", "length_ang": 2.046, "bond_order": 0.57, "charge": -0.98, "hydrogen_bonds_accepted": 0, "angle_from_the_leaving_atom": 89}, {"atoms": "Sn6–O9", "group": "OH", "length_ang": 2.039, "bond_order": 0.58, "charge": -0.98, "hydrogen_bonds_accepted": 0, "angle_from_the_leaving_atom": 92}, {"atoms": "Sn6–O11", "group": "OH₂", "length_ang": 2.248, "bond_order": 0.3, "charge": -0.75, "hydrogen_bonds_accepted": 0, "angle_from_the_leaving_atom": 84}, {"atoms": "Sn6–O12", "group": "OH", "length_ang": 2.074, "bond_order": 0.49, "charge": -0.89, "hydrogen_bonds_accepted": 1, "angle_from_the_leaving_atom": 85}]}, {"point": "saddle 1", "what": "Between the two ends of its descents, Sn6–O5 breaks.", "unstable_mode_per_cm": "44i", "that_mode_mostly_changes": ["O5–Sn6"], "free_energy_at_25_C_kJ_per_mol": {"ωB97M-V": -109.0, "PBE0-D3(BJ)": -85.8, "r²SCAN-D4": -115.5, "LC-ωPBE-D3(BJ)": -98.2, "ωB97M-V in C-PCM": -124.6}, "energy_without_thermal_terms_by_ωB97M-V_kJ_per_mol": -198.4, "centre": "Sn6", "centre's_charge": 1.96, "centre's_neighbours": [{"atoms": "Sn6–O5", "group": "OH(Sn), which leaves", "length_ang": 3.225, "bond_order": 0.04, "charge": -0.96, "hydrogen_bonds_accepted": 0}, {"atoms": "Sn6–O7", "group": "OH", "length_ang": 2.014, "bond_order": 0.63, "charge": -0.95, "hydrogen_bonds_accepted": 0, "angle_from_the_leaving_atom": 174}, {"atoms": "Sn6–O8", "group": "OH", "length_ang": 2.033, "bond_order": 0.58, "charge": -0.93, "hydrogen_bonds_accepted": 1, "angle_from_the_leaving_atom": 60}, {"atoms": "Sn6–O9", "group": "OH", "length_ang": 2.044, "bond_order": 0.55, "charge": -0.89, "hydrogen_bonds_accepted": 1, "angle_from_the_leaving_atom": 75}, {"atoms": "Sn6–O11", "group": "OH", "length_ang": 2.073, "bond_order": 0.51, "charge": -0.89, "hydrogen_bonds_accepted": 1, "angle_from_the_leaving_atom": 88}, {"atoms": "Sn6–O12", "group": "OH", "length_ang": 2.041, "bond_order": 0.59, "charge": -0.97, "hydrogen_bonds_accepted": 0, "angle_from_the_leaving_atom": 82}]}, {"point": "the products' complex", "molecules": "SnH₇O₆⁻ + SnH₆O₅", "free_energy_at_25_C_kJ_per_mol": {"ωB97M-V": -109.3, "PBE0-D3(BJ)": -89.9, "r²SCAN-D4": -117.1, "LC-ωPBE-D3(BJ)": -100.1, "ωB97M-V in C-PCM": -123.3}, "energy_without_thermal_terms_by_ωB97M-V_kJ_per_mol": -193.6, "centre": "Sn6", "centre's_charge": 1.98, "centre's_neighbours": [{"atoms": "Sn6–O5", "group": "OH₂(Sn), which leaves", "length_ang": 3.829, "bond_order": 0, "charge": -0.73, "hydrogen_bonds_accepted": 0}, {"atoms": "Sn6–O7", "group": "OH", "length_ang": 2.026, "bond_order": 0.58, "charge": -0.89, "hydrogen_bonds_accepted": 1}, {"atoms": "Sn6–O8", "group": "OH", "length_ang": 2.002, "bond_order": 0.66, "charge": -0.94, "hydrogen_bonds_accepted": 0}, {"atoms": "Sn6–O9", "group": "OH", "length_ang": 1.984, "bond_order": 0.69, "charge": -0.97, "hydrogen_bonds_accepted": 0}, {"atoms": "Sn6–O11", "group": "OH", "length_ang": 2.036, "bond_order": 0.6, "charge": -0.97, "hydrogen_bonds_accepted": 0}, {"atoms": "Sn6–O12", "group": "OH₂", "length_ang": 2.194, "bond_order": 0.35, "charge": -0.75, "hydrogen_bonds_accepted": 0}]}], "barrier": {"at_25_C_kJ_per_mol": {"ωB97M-V": 45.2, "PBE0-D3(BJ)": 42.7, "r²SCAN-D4": 45.4, "LC-ωPBE-D3(BJ)": 45.9, "ωB97M-V in C-PCM": 46.9}, "range_over_the_methods_kJ_per_mol": 4.2, "that_range_as_percent_of_ωB97M-V's_barrier": 9, "by_ωB97M-V_it_runs": "from the reactants' complex to saddle 1", "its_parts_by_ωB97M-V_kJ_per_mol": {"energy_in_a_vacuum": 32.9, "the_continuum": 7.4, "zero_point_energy": 2.0, "thermal_enthalpy": -2.8, "minus_T_times_entropy": 5.6}, "the_same_rise_by_the_structures'_B3LYP-D4_kJ_per_mol": 46.7}, "rates": [{"celsius": 25, "barrier_by_ωB97M-V_kJ_per_mol": 45.2, "log10_of_the_rate_per_second_with_1_mol_per_L_of_etchant": {"ωB97M-V": 4.9, "PBE0-D3(BJ)": 5.3, "r²SCAN-D4": 4.8, "LC-ωPBE-D3(BJ)": 4.7, "ωB97M-V in C-PCM": 4.6}}, {"celsius": 80, "barrier_by_ωB97M-V_kJ_per_mol": 46.4, "log10_of_the_rate_per_second_with_1_mol_per_L_of_etchant": {"ωB97M-V": 6.0, "PBE0-D3(BJ)": 6.4, "r²SCAN-D4": 6.0, "LC-ωPBE-D3(BJ)": 5.9, "ωB97M-V in C-PCM": 5.9}}], "net_reaction": {"about": "That bond's reaction with the neutral reagent, between separate molecules in the continuum with no explicit water, each at 1 mol/L but for water, which is pure. Against eight measured equilibria, ωB97M-V's net reactions are 28 kJ/mol (109%) too favourable for the four in which HF replaces a borate's OH, and 6 (47%) off on average for the rest.", "smiles": "O + [OH][Sn]([OH])([OH])[O][Sn]([OH])([OH])[OH] >> [OH][Sn]([OH])([OH])[OH] + [OH][Sn]([OH])([OH])[OH]", "free_energy_at_25_C_kJ_per_mol": {"ωB97M-V": -12.3, "PBE0-D3(BJ)": -11.3, "r²SCAN-D4": -11.2, "LC-ωPBE-D3(BJ)": -11.4, "CCSD(T)": -8.0, "ωB97M-V in C-PCM": -9.2}, "energy_without_thermal_terms_by_ωB97M-V_kJ_per_mol": 21.3}, "starts_in_the_search": 12271, "series": ["M(OH)₃–OM(OH)₃, in which what changes is the element M", "Sn(OH)₃ bound to a metal through O, in which what changes is the group that leaves", "Sn(OH)₃–OSn(OH)₃ with each etchant"], "structures_ang": {"the separate cluster": ["O -0.421 2.334 -2.634", "Sn 0.180 0.632 -1.827", "O -1.184 -0.805 -1.900", "O 1.748 0.266 -2.974", "O 0.705 0.895 0.064", "Sn 0.072 -0.106 1.635", "O -0.636 1.274 2.857", "O -1.339 -1.302 0.886", "O 1.493 -1.067 2.622", "H -1.204 2.687 -2.177", "H -1.347 -1.128 -0.982", "H 2.152 -0.593 -2.761", "H -0.697 0.946 3.771", "H -1.331 -2.187 1.290", "H 1.810 -1.846 2.132"], "the reactants' complex": ["O -0.803 3.030 0.718", "Sn -1.270 1.456 -0.504", "O -1.831 2.713 -2.016", "O -3.100 1.058 0.316", "O -0.313 0.150 0.921", "Sn 1.187 -1.383 0.924", "O 2.608 -2.807 0.584", "O -0.115 -2.585 1.945", "O 2.021 -0.658 2.638", "O -1.430 -0.239 -1.681", "O 0.131 -2.088 -0.931", "O 2.237 -0.092 -0.314", "O 0.758 1.639 -1.384", "H -0.358 2.702 1.515", "H -2.790 2.855 -1.985", "H -3.307 1.720 0.993", "H 2.353 -3.638 1.013", "H -0.710 -3.036 1.327", "H 1.476 0.054 3.006", "H 1.416 0.939 -0.979", "H 0.749 -2.322 -1.643", "H -0.495 -1.354 -1.306", "H 2.768 -0.581 -0.961", "H 1.145 2.513 -1.208", "H -0.945 -0.033 1.636", "H -1.381 -0.015 -2.623"], "saddle 1": ["O 0.711 2.951 -2.054", "Sn 1.219 1.098 -1.360", "O 3.139 1.408 -0.724", "O 1.706 0.459 -3.235", "O 0.426 1.460 0.467", "Sn -1.338 -0.933 1.717", "O -2.282 -2.459 2.632", "O 0.488 -0.513 2.506", "O -2.384 -0.298 0.080", "O 1.514 -1.057 -0.854", "O -0.360 -2.222 0.421", "O -2.159 0.610 2.771", "O -0.833 0.355 -1.884", "H 0.527 3.549 -1.313", "H 3.759 1.273 -1.457", "H 1.677 1.211 -3.846", "H -2.881 -2.121 3.317", "H 1.132 -1.196 2.257", "H 0.761 0.857 1.160", "H 2.319 -1.184 -0.325", "H 0.752 -1.532 -0.346", "H -0.974 -2.623 -0.214", "H -1.689 0.738 3.610", "H -1.445 0.091 -1.112", "H -2.950 0.459 0.302", "H -0.835 -0.381 -2.517"], "the products' complex": ["O -1.014 -0.408 -3.788", "Sn 0.164 0.151 -2.200", "O -0.115 -1.613 -1.124", "O -1.384 0.871 -1.038", "O 1.639 0.640 -0.534", "Sn -0.390 -0.152 2.615", "O 1.415 -0.573 1.797", "O -1.306 -1.376 3.907", "O -1.386 1.248 1.622", "O 0.556 2.084 -2.788", "O 0.295 1.021 4.133", "O -1.012 -1.699 1.190", "O 1.848 -0.621 -3.091", "H -1.923 -0.098 -3.656", "H 0.659 -2.192 -1.200", "H -1.673 1.729 -1.382", "H 2.128 -0.235 2.363", "H -1.253 -1.006 4.803", "H -1.378 1.065 0.639", "H 1.244 2.080 -3.471", "H 1.652 1.588 -0.328", "H 0.683 1.841 3.789", "H -0.626 -1.640 0.203", "H 1.602 -1.052 -3.923", "H 1.548 0.160 0.347", "H -1.974 -1.812 1.117"]}, "run_times": ["search by a learned potential (OrbMol-v2) plus a model of solvation (26 atoms): 670 s on 32 vCPUs (AMD EPYC).", "convergence of saddles, with the descents to their ends, by B3LYP-D4 in C-PCM water, in PySCF, 2 runs (26 atoms): 588 to 608 s each on 16 vCPUs (AMD EPYC).", "relaxation of the lowest candidates by B3LYP-D4 in C-PCM water, in PySCF, 4 runs (26 atoms): 289 to 590 s each on 16 vCPUs (AMD EPYC, Intel Xeon).", "search by a learned potential (OrbMol-v2) plus a model of solvation, 5 runs (11 to 26 atoms): 139 to 574 s each on 16 vCPUs (AMD EPYC).", "vibrations by B3LYP-D4 in C-PCM water, in PySCF, 3 runs (26 atoms): 807 to 1,094 s each on 32 vCPUs (AMD EPYC).", "def2-TZVPD single points in PySCF, in four functionals in SMD water, and in ωB97M-V also in C-PCM and a vacuum, 6 runs (26 atoms): 676 to 919 s each on 8 vCPUs (AMD EPYC, Intel Xeon).", "relaxation of the lowest candidates by B3LYP-D4 in C-PCM water, in PySCF (15 atoms): 288 s on 8 vCPUs (AMD EPYC).", "vibrations by B3LYP-D4 in C-PCM water, in PySCF (15 atoms): 254 s on 16 vCPUs (AMD EPYC).", "relaxation of the lowest candidates by B3LYP-D4 in C-PCM water, in PySCF, 3 runs (3 to 11 atoms): 17 to 108 s each on 4 vCPUs (AMD EPYC).", "vibrations by B3LYP-D4 in C-PCM water, in PySCF, 3 runs (3 to 11 atoms): 7 to 149 s each on 4 vCPUs (AMD EPYC, Intel Xeon).", "search by a learned potential (OrbMol-v2) plus a model of solvation, 2 runs (3 to 9 atoms): 10 to 143 s each on 4 vCPUs (AMD EPYC).", "def2-TZVPD single points in PySCF, in four functionals in SMD water, and in ωB97M-V also in C-PCM and a vacuum, 4 runs (3 to 15 atoms): 18 to 378 s each on 4 vCPUs (AMD EPYC)."]}